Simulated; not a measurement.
{"formula": "Ca2PaScP4", "space_group": "P2/m", "property": "spin–orbit splittings at the band edges", "method": {"name": "r²SCAN with spin–orbit coupling", "program": "dft", "known_error": "In our tests on 11 semiconductors with no atom heavier than tellurium, r²SCAN's split-off energies were typically 5% under the measured ones (in Carrier and Wei, arXiv:cond-mat/0403409), while its gaps are usually too narrow, and its spin splittings have had only one test against measurement (Sakano et al., arXiv:1205.3005)."}, "notes": ["The bands, and so the gap, were made self-consistent with spin–orbit coupling, with no atom moved.", "The crystal has an inversion, which with time reversal keeps every level twofold, so no band's spins are split.", "The remaining notes are on the crystal's structure and ground state.", "Few compounds of Pa have been made, so a missing competing phase is likelier than usual."], "structure": {"cell": {"a": 6.85, "b": 4.03, "c": 7.004, "beta": 109.05}, "sites": [["Ca", "1a", 0, 0, 0], ["Ca", "1e", 0.5, 0.5, 0], ["Pa", "1f", 0, 0.5, 0.5], ["Sc", "1g", 0.5, 0, 0.5], ["P", "2m", 0.245, 0, 0.7269], ["P", "2n", 0.2588, 0.5, 0.2767]], "relaxed_in": "r²SCAN", "starting_structure": "a calculated one from the Alexandria database"}, "values": {"r²SCAN_gap_without_the_coupling_eV": 0.61, "r²SCAN_gap_with_the_coupling_eV": 0.56, "valence_top_at": "Γ", "conduction_bottom_at": "Γ", "valence_spin_splitting_meV": 0, "valence_spin_splitting_coefficient_α_eV_Å": 0, "conduction_spin_splitting_meV": 0, "conduction_spin_splitting_coefficient_α_eV_Å": 0}, "ground_state": {"method": "r²SCAN", "program": "dft", "energy_above_hull_meV_per_atom": 26, "magnetic_order": "none"}, "notes_on_the_results": {"notes": ["Without the coupling, the valence edge at Γ has three levels within 174 meV. With it, the second pair of levels there lies 40 meV lower than the first, and the third 220 meV lower. The closest fit to one threefold level has a split-off energy of 118 meV. That doesn't count as a value, since the fit misses one of the levels by 14 meV.", "Without the coupling, the conduction edge isn't a threefold level that lies clear of the other bands, so it gets no split-off energy.", "The remaining notes are on the crystal's structure and ground state.", "At its size, the gap in r²SCAN is typically 20 to 40% too narrow, by our tests, and can be under half the real one."]}, "run_times": {"this_property": ["r²SCAN+SOC single point with band energies (8 atoms, 80 k-points, with a search for the band edges over many further k-points): 20 s on 16 vCPUs (Intel Xeon)."]}}